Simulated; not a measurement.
{"formula": "La4Mg3Fe2", "space_group": "P2/m", "property": "electric field gradients and quadrupole couplings", "method": {"name": "r²SCAN", "program": "dft", "known_error": "In our tests on 74 crystals, none a known magnet or with a U, 83 quadrupole couplings lay typically 10% from the measured ones, but small ones can be far off, and in four salts with nearly degenerate d orbitals Fe's Mössbauer splittings were mostly 1.6 to 3 times too large."}, "notes": ["The gradients are for atoms at rest. Vzz is the tensor's principal value of largest size. A coupling is the size of eQVzz/h, for the isotope's tabulated quadrupole moment Q (Stone, IAEA, INDC(NDS)-0833, 2021). A site's number counts its element's sites in the structure's order.", "The gradients are those of the magnetic state, whose order, uneven filling of the orbitals or slight distortion can give a site a gradient or an asymmetry that the structure's symmetry forbids. Where it makes a site's atoms differ, the largest is given. An NQR line leaves out the hyperfine field of that order, which would split it.", "The remaining notes are on the crystal's structure and ground state.", "r²SCAN puts the magnetic metals Cr, Fe and Co too low in energy beside many of their compounds, so one that has been made can seem unstable, most of all where that element is among its competing phases.", "r²SCAN can give a metal moments that are too large, or that the real one lacks, and can choose the wrong order."], "caution": "Some of these results are doubtful; see the notes after them.", "structure": {"cell": {"a": 7.837, "b": 3.991, "c": 8.554, "beta": 109.89}, "sites": [["La", "2m", 0.0919, 0, 0.7206], ["La", "2m", 0.3896, 0, 0.1897], ["Mg", "1b", 0, 0.5, 0], ["Mg", "2n", 0.295, 0.5, 0.506], ["Fe", "2n", 0.3609, 0.5, 0.9042]], "relaxed_in": "r²SCAN", "starting_structure": "a calculated one from the Open Quantum Materials Database"}, "values": {"sites": {"La1": {"Vzz_1e21_V_per_m2": 6.64, "asymmetry": 0.28, "Vzz_axis": "at 55° to its shortest bond (to Fe)", "isotope": "139La", "quadrupole_coupling_size_MHz": 33.1, "highest_NQR_line_MHz": 7.04}, "La2": {"Vzz_1e21_V_per_m2": 2.53, "asymmetry": 0.81, "Vzz_axis": "at 53° to its shortest bond (to Fe)", "isotope": "139La", "quadrupole_coupling_size_MHz": 12.6, "highest_NQR_line_MHz": 2.51}, "Mg1": {"Vzz_1e21_V_per_m2": -0.93, "asymmetry": 0.73, "isotope": "25Mg", "quadrupole_coupling_size_MHz": 4.45, "highest_NQR_line_MHz": 1.23}, "Mg2": {"Vzz_1e21_V_per_m2": 0.43, "asymmetry": 0.73, "isotope": "25Mg", "quadrupole_coupling_size_MHz": 2.08, "highest_NQR_line_MHz": 0.575}, "Fe": {"Vzz_1e21_V_per_m2": -3.38, "asymmetry": 0.42}}}, "ground_state": {"method": "r²SCAN", "program": "dft", "energy_above_hull_meV_per_atom": 123, "magnetic_order": "antiferromagnetic"}, "notes_on_the_results": {"notes": ["At Mg1, Mg2 and Fe, a coarser mesh of k-points may change the gradient by up to a quarter, or by 0.04 × 10²¹ V/m² where it is small.", "Where the asymmetry is near 1, Vzz's sign and axis say little."]}, "run_times": {"this_property": ["r²SCAN single point with electric field gradients, 2 runs (18 atoms, spin-polarised): 62 s (192 k-points) and 75 s (396 k-points) on 16 vCPUs (AMD EPYC)."]}}